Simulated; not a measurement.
{"formula": "ReCl3", "space_group": "R-3m", "property": "lattice thermal conductivity", "of": {"temperature_K": 600}, "method": {"name": "the phonons' Boltzmann equation with three-phonon, four-phonon and isotope scattering, and wave-like tunnelling between branches, on forces from r²SCAN+rVV10", "program": "The DFT code, phono3py 4.13 and FourPhonon 1.3, with our own scripts for the force constants", "known_error": "Our test against measurement left out runs that failed such a check."}, "notes": ["An element's sites are numbered in the order in which the structure lists them.", "Wavevectors q are in the reciprocal axes of the conventional cell.", "The values leave out spin–orbit coupling."], "caution": "Some of these results are doubtful; see the notes after them.", "values": {"conductivity_W_per_m_K": null}, "structure": {"cell": {"a": 10.215, "c": 20.3}, "sites": [["Re", "18h", 0.0787, 0.9213, 0.2742], ["Cl", "18h", 0.1059, 0.8941, 0.1657], ["Cl", "18h", 0.1059, 0.8941, 0.3887], ["Cl", "18h", 0.1569, 0.8431, 0.7235]], "relaxed_in": "r²SCAN+rVV10", "starting_structure": "a measured one from the Crystallography Open Database"}, "ground_state": {"method": "r²SCAN+rVV10", "program": "dft", "energy_above_hull_meV_per_atom": 0, "magnetic_order": "none"}, "notes_on_the_results": {"notes": ["The conductivity isn't settled, since much of the heat would pass by tunnelling between modes, which this method overestimates in a crystal of weakly bound layers, chains or molecules.", "The solution itself came to 0.51 W/(m K), as a mean over directions. That and the figures below may be far off, and count as no values. The force constants were fitted to the forces in 58 randomly displaced supercells, with Born charges found by perturbation theory with r²SCAN.", "By direction, the solution came to 0.58 W/(m K) in the plane of a and b, and 0.38 along c. The lowest isn't settled, since much of it is tunnelling between modes, which this method overestimates across weakly bound layers or chains.", "The heat capacity is 1.58 MJ/(m³ K). In displacements as large as classical thermal motion's, the cubic forces are 20% of the harmonic ones. The strongest bonds set that figure, which says little of a loosely held atom. Over all the modes, most of which carry little heat, the phonons' widths are on average 3.9% of their frequencies, and would be 2.4% without four-phonon scattering. Four-phonon collisions make 14% of the scattering of those that carry the heat.", "Half of the heat is carried by phonons below 21 cm⁻¹, and nine tenths below 58, in a spectrum that reaches 397 and whose widest gap runs from 87 to 120. Half is carried by free paths of over 15 nm, in modes that hold 0.70% of the heat capacity. Half is carried by phonons that are faster than 1.3 km/s, and half by those that live longer than 8.9 ps. These medians follow whichever modes still carry the heat, so more scattering can raise them.", "By frequency, in steps of 10 cm⁻¹ from zero, the shares of the heat are 9, 34, 34, 5, 4, 4, 3, 2 and 1%, with 4% above 90. By branch, counted from the lowest at each wavevector, the first 6 carry 31, 28, 21, 5, 3 and 2%, and the other 66 together 10%.", "These are the 8 modes with the largest shares of the heat on this mesh of 225 wavevectors, each with its number of equivalent wavevectors, its frequency, speed and lifetime, and their joint share: branch 3 at q = (1/5, 0, 0), ×6, 21 cm⁻¹, 2.5 km/s, 8.6 ps, 5.4%; branch 1 at q = (1/5, 0, 0), ×6, 11 cm⁻¹, 1.4 km/s, 28 ps, 5.2%; branch 2 at q = (1/5, 0, 0), ×6, 12 cm⁻¹, 1.7 km/s, 18 ps, 4.6%; branch 1 at q = (1/5, 0, 1/3), ×6, 12 cm⁻¹, 1.8 km/s, 18 ps, 4.5%; branch 2 at q = (1/5, 1/5, 1/3), ×12, 22 cm⁻¹, 1.8 km/s, 9.1 ps, 3.7%; branch 3 at q = (1/5, 0, 1/3), ×6, 22 cm⁻¹, 2.2 km/s, 8.9 ps, 3.5%; branch 1 at q = (0, 1/5, 1/3), ×6, 9 cm⁻¹, 1.2 km/s, 32 ps, 3.4%; branch 1 at q = (0, 0, 1/3), ×2, 8 cm⁻¹, 1.5 km/s, 72 ps, 3.4%. The modes nearest Γ also stand for the longer waves that the mesh misses, so their shares, and those of the lowest frequencies, depend on the mesh.", "It would be 13% higher without four-phonon scattering, 1% higher with one isotope of each element, and the same by relaxation times, which treat every collision as resisting the flow. Tunnelling between modes gives 28% of it, or 0.15 W/(m K), which is left out of the shares of the heat above. Our own correction for the longest sound waves, which phono3py's mesh samples poorly, gives 12% of the conductivity. In grains of 100 nm, whose walls scatter every phonon, it is 0.45 W/(m K), or 88% as much. That includes 0.14 W/(m K) of tunnelling, which was calculated again with the walls' scattering added to the modes' widths. Of the heat in those grains, tunnelling aside, half is carried below 22 cm⁻¹ and nine tenths below 64, and the lowest three branches carry 76%. Tunnelling isn't calculated again for the mean values without four-phonon scattering and with one isotope of each element, but is held at 0.15 W/(m K).", "By the fitted force constants, the lowest optical mode at Γ is 26 cm⁻¹, moving the atoms mostly perpendicular to c, with 64% of its kinetic energy on Cl (27% on Cl3 and 24% on Cl2) and 36% on Re; and the lowest mode of the waves that double the cell, at q = (0, 1/2, 1), is 15 cm⁻¹, with 59% of its kinetic energy on Re and 41% on Cl (19% on Cl1 and 13% on Cl3). Under 40 cm⁻¹ the fit can be off by tens of cm⁻¹, and can hide a weak instability. A mode can be low because its atoms are heavy, so these shares needn't show which atom is held most loosely.", "A separate calculation of its harmonic spectrum, by frozen waves, found no imaginary mode at its own wavevectors.", "The remaining notes are on the crystal's structure and ground state.", "At its size, the gap in r²SCAN+rVV10 is typically 20 to 40% too narrow, by our tests, and can be under half the real one."]}, "run_times": {"this_property": ["Drawing of randomly displaced supercells: 2 s on 4 vCPUs (AMD EPYC).", "r²SCAN+rVV10 single point, 62 runs: from 12 s (72 atoms, 4 k-points) to 50 s (120 atoms, 6 k-points) on 16 vCPUs, summing to 25 min.", "r²SCAN DFPT permittivity and Born charges with their ground state (24 atoms, 50 k-points, further k-points of its own for the field's response): 23 s on 16 vCPUs (AMD EPYC).", "phono3py and FourPhonon, phonon Boltzmann transport with three-phonon scattering and randomly sampled four-phonon processes, after a fit of force constants to given forces (24 atoms, 225 three-phonon q-points): 3.3 min on 16 vCPUs (AMD EPYC).", "Together these used 7.6 vCPU-hours."]}}